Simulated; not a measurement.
{"formula": "Sr2GaSbO6", "space_group": "Fm-3m", "property": "point defect", "of": {"defect": "O vacancy"}, "method": {"name": "r²SCAN supercell at one k-point, searched from several starting structures in PBEsol, corrected for its size, and set against HSE06's band edges", "program": "VASP 6.6.1, with our DFT code for the band edges and the permittivity, and pydefect 0.10.1 for the correction", "known_error": "Seven anion vacancies' levels were 0.6 eV from measured ones on average; formation energies were 0.5 eV off for Schottky and Frenkel pairs, nearly all in halides, and a like calculation of neutral oxygen vacancies was 0.8 eV off."}, "notes": ["Charges from +2 to 0 were calculated, in a supercell of 60 atoms whose images lie 9.6 Å apart. There, at one mean-value k-point, away from Γ, VASP relaxed seven defect structures with PBEsol, and then, with r²SCAN, the best at each charge that the defect held. A relaxation stops, often at its first step in the second functional, once it is predicted to gain under 4 meV more in the first or 8 meV in the second, and that gain is counted. One that runs out of steps may have up to 50 meV left. The size correction (after Kumagai and Oba) uses a static permittivity of 22.", "The remaining notes are on the crystal's structure and ground state.", "A real form can lie above another if it is made at high pressure or temperature. DFT can also misrank two forms, as r²SCAN puts rutile above anatase, and hcp Co above bcc.", "The gap in r²SCAN is typically 20 to 30% too narrow, by our tests."], "caution": "Some of these results are doubtful; see the notes after them.", "values": {"stable_charges": null, "transition_levels": null, "formation_energy_with_fermi_level_at_valence_band_top_eV": null, "formation_energy_with_fermi_level_in_mid_gap_eV": null}, "structure": {"cell": {"a": 7.875}, "sites": [["Sr", "8c", 0.25, 0.25, 0.25], ["Ga", "4a", 0, 0, 0], ["Sb", "4b", 0.5, 0.5, 0.5], ["O", "24e", 0.2501, 0, 0]], "relaxed_in": "r²SCAN", "starting_structure": "a calculated one from the Materials Project"}, "ground_state": {"method": "r²SCAN", "program": "our DFT code", "energy_above_hull_meV_per_atom": 6, "magnetic_order": "none"}, "notes_on_the_results": {"notes": ["The band edges are HSE06's, by our DFT code, 3.0 eV apart. Aligned by the mean electrostatic potential, HSE06's valence-band top lies 0.83 eV below r²SCAN's, and its conduction-band bottom 0.26 eV above r²SCAN's, whose gap is 1.86 eV with the supercell's settings. These values leave out spin–orbit coupling, which hardly changes the ground state's gap. Unless it is said below, a deep level stays put while those edges move, so its depth changes by that edge's shift.", "The defect's levels aren't settled, since the perfect crystal itself gains by the distortion that the defect sets off.", "What follows is what came out all the same, and none of it is settled. Started from the distortion around one of the defect's states, the perfect supercell falls by 0.94 eV in PBEsol, and each state's energy may hold a gain of that kind. As the Fermi level rises through the gap, the defect's charge goes from +2 to +1, then 0. (+2/+1) lies 2.17 eV above the valence-band top and 0.78 eV below the conduction-band bottom. (+1/0) lies 2.19 eV above the valence-band top and 0.76 eV below the conduction-band bottom.", "At a charge of +2, its nearest Ga (at first 1.97 Å away) moves about 0.2 Å outwards, and its nearest Sb (at first 1.97 Å away) moves about 0.15 Å outwards. At a charge of +1, with one unpaired electron and 73% of the atoms' spin on one Sb and four O, its nearest Ga (at first 1.97 Å away) moves about 0.15 Å outwards, and its nearest Sb (at first 1.97 Å away) moves by under 0.05 Å on average. At a charge of 0, its nearest Ga (at first 1.97 Å away) moves about 0.15 Å outwards, and its nearest Sb (at first 1.97 Å away) moves about 0.15 Å inwards.", "Formation energy, not settled: −0.35 eV with the Fermi level in mid-gap (−3.30 eV at the valence-band top and 1.06 eV at the conduction-band bottom), under the conditions of growth that favour the defect most, with a chemical potential, counted from the element at 0 K, of −2.52 eV for O, in equilibrium with solid Sr₃Ga₄O₉ from the Materials Project, solid Sr₆Sb₂O₁₁ (structure by analogy) and solid Sr₂Sb₂O₅ (structure by analogy). Under the conditions that favour it least, it costs 1.42 eV more. Where the energy is below zero, the defect would form until it had moved the Fermi level.", "At a charge of +1 the defect can capture a hole from the valence-band top, which frees 2.17 eV. Its luminescence isn't settled, since its levels aren't, so these numbers are only for information. The atoms then move, by 2.9 amu^½ Å in mass-weighted distance, and give 1.18 eV to phonons, so the emission peaks at 0.99 eV. Of that relaxation, 0.37 eV is the correction for the cell's size, mostly for the ions' polarisation beyond it. The motion and its forces are only those within the cell. By the forces that set off that motion, the phonons' mean energy is 50 meV, and so the Huang–Rhys factor is 24. That makes the band 0.57 eV wide at half its height in the cold, and 0.66 eV at 300 K. The two states' parabolas cross 0.21 eV up, which is the classical barrier to capture without light. Any error in HSE06's gap passes into these energies.", "No run was made at a negative charge, since the search stops where PBEsol shows no level of the defect's own for more electrons, so such a state isn't ruled out. Not every starting structure settled in the search for a distortion that traps an electron at a charge of +2, so a lower state at a charge of +1 may have been missed.", "The remaining notes are on the crystal's structure and ground state.", "The crystal lies 6 meV per atom above another structure of this formula, one from the Materials Project in space group I4/m."]}, "run_times": {"this_property": ["Our DFT code, HSE06 single point (10 atoms, 4×4×4 k-mesh): 8 s on 16 vCPUs (AMD EPYC).", "Our DFT code, r²SCAN single point with band energies (10 atoms, 6×6×6 k-mesh, bands at 4 k-points): 8 s on 4 vCPUs (AMD EPYC).", "Our DFT code, r²SCAN DFPT Γ-point phonons, permittivity and Born charges with their ground state (10 atoms, 5×5×5 k-mesh, further k-points of its own for the field's response): 19 s on 16 vCPUs (AMD EPYC).", "pydefect, finite-size charge corrections, 8 runs: 1 to 2 s each on 4 vCPUs (Intel Xeon), summing to 15 s.", "Its runs, timed or not, include those on the perfect crystal, and any on an element, but not those behind its hull of competing phases."]}}